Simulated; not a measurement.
{"formula": "KNdPdO3", "space_group": "C2/m", "property": "quasiparticle band gap", "method": {"name": "G₀W₀ from r²SCAN with our DFT code's correction for the incomplete basis, without phonons or spin–orbit coupling", "program": "Our DFT code, with the basis correction from", "known_error": "In our tests on 13 compounds of Ru, Pd, Os, Ir or Pt, G₀W₀ from r²SCAN with the basis correction and the self-energy's diagonal alone missed 8 measured band gaps by 0.1 eV on average (by 13% in the median) and by 0.3 at worst, and was too wide in 5 and too narrow in 3. It lay from 0.12 eV below to 0.54 eV above the 5 measured optical gaps, which excitons can lower, and differed from them by 10% in the median. Spin–orbit coupling was included in those tests. No compound in those tests contains O, or has a measured gap over 2 eV, so the error may be larger here."}, "notes": ["Excitons absorb light below this gap: by some tens of meV in a covalent semiconductor, by up to several tenths of an eV in an oxide, and by 1 to 4 eV where molecular ions or separate groups, such as NO₂⁻ or VO₄³⁻, hold them.", "Coordinates of k are in the reciprocal axes of the conventional cell.", "The remaining notes are on the crystal's structure and ground state.", "Nd is calculated as trivalent, with its 4f electrons held in the core, so their moment and levels are left out. Its PAW file is pslibrary's, regenerated with an added f projector that was set by agreement with VASP."], "structure": {"cell": {"a": 13.262, "b": 3.95, "c": 7.407, "beta": 105.07}, "sites": [["K", "4i", 0.1428, 0, 0.0648], ["Nd", "4i", 0.1495, 0, 0.5794], ["Pd", "4i", 0.4937, 0, 0.7268], ["O", "4i", 0.0063, 0, 0.3051], ["O", "4i", 0.3322, 0, 0.6346], ["O", "4i", 0.348, 0, 0.2188]], "relaxed_in": "r²SCAN", "starting_structure": "a measured one from the Crystallography Open Database"}, "values": {"band_gap_eV": 2.29, "gap_type": "indirect", "valence_top_at": "zone-boundary point k = (0.5, 0.5, 0)", "conduction_bottom_at": "zone-boundary point k = (1, 0, 0)", "least_direct_gap_eV": 2.57, "least_direct_gap_at": "zone-boundary point k = (1, 0, 0)", "numerical_error_eV": 0.25, "quasiparticle_weight_at_valence_top": 0.73, "quasiparticle_weight_at_conduction_bottom": 0.75, "gap_between_the_same_states_in_r²SCAN_eV": 0.92, "gap_between_the_same_states_with_bare_exchange_eV": 10.7}, "ground_state": {"method": "r²SCAN", "program": "our DFT code", "energy_above_hull_meV_per_atom": 0, "band_gap_eV": 0.88, "magnetic_order_without_4f_moments": "none"}, "notes_on_the_results": {"notes": ["On 80 k-points, with the screening and the empty bands cut off at 100 eV, G₀W₀'s gap is an unconverged 2.18 eV between the final edge states. Extrapolating the mesh, from 48 and 80 points, changes that by −0.01 eV. Our DFT code's own correction for the incomplete basis, taken from two further runs on that finer mesh, one without it and one with it and with the program's own choice of bands and screening cutoff, changes it by +0.12 eV. The numerical error is about ±0.25 eV, mostly from the basis. The basis's share of that error isn't measured for this crystal, but is taken as 40% of the correction, and at least 0.25 eV.", "G₀W₀ more than doubles r²SCAN's gap, so it depends more than usual on that start. In our tests on 14 such crystals (with an extrapolated basis), a start from HSE06 gave 0.1 to 1.3 eV more, with a median of 0.45.", "The compact d levels of Pd converge very slowly with the basis in GW, so where they form a band edge, the gap rests on our DFT code's correction for that basis, and may be off by a few tenths of an eV. Its accuracy isn't established for Pd, where the error may be larger.", "The 4f electrons of Nd are held in the core, so this is the gap between the other bands, and any 4f level inside it is missed.", "As is usual, this G₀W₀ takes only the self-energy's diagonal, and linearises the quasiparticle equation. The weights Z are from the runs without the basis correction.", "Our DFT code gives the quasiparticle levels and their correction for the basis, and our own scripts extrapolate them in k-points and interpolate them onto a denser mesh of k-points."]}, "run_times": {"this_property": ["Our DFT code, G₀W₀@r²SCAN quasiparticle energies with their ground state, 2 runs (12 atoms, 481 bands, 100 eV screening cutoff): 13 s (48 k-points) and 30 s (80 k-points) on 16 vCPUs (AMD EPYC).", "Our DFT code, r²SCAN single point with band energies (12 atoms, 128 k-points, bands at 21 k-points): 24 s on 4 vCPUs (Intel Xeon).", "Our DFT code, G₀W₀@r²SCAN quasiparticle energies without the basis correction, with their ground state (12 atoms, 80 k-points, 481 bands, 100 eV screening cutoff): 2.1 min on 4 vCPUs (Intel Xeon).", "Our DFT code, G₀W₀@r²SCAN quasiparticle energies with the basis correction, with their ground state (12 atoms, 80 k-points, 307 bands, 100 eV screening cutoff): 2.0 min on 4 vCPUs (Intel Xeon).", "Together these used 30 vCPU-minutes."]}}